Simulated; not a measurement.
{"formula": "CrCoIr6", "space_group": "P-6m2", "property": "electric field gradients and quadrupole couplings", "method": {"name": "r²SCAN", "program": "dft", "known_error": "These runs use the DFT code's usual PAW data, as the ground state did."}, "notes": ["The gradients are for atoms at rest. Vzz is the tensor's principal value of largest size. A coupling is the size of eQVzz/h, for the isotope's tabulated quadrupole moment Q (Stone, IAEA, INDC(NDS)-0833, 2021). A site's number counts its element's sites in the structure's order.", "Spin–orbit coupling is left out, which can move the gradients at and beside Ir. In our tests it moved some heavy elements' by next to nothing, and Bi's in Bi₂Se₃ by over half.", "The gradients are those of the magnetic state, whose order, uneven filling of the orbitals or slight distortion can give a site a gradient or an asymmetry that the structure's symmetry forbids. Where it makes a site's atoms differ, the largest is given. An NQR line leaves out the hyperfine field of that order, which would split it.", "The remaining notes are on the crystal's structure and ground state.", "r²SCAN puts the magnetic metals Cr, Fe and Co too low in energy beside many of their compounds, so one that has been made can seem unstable, most of all where that element is among its competing phases.", "r²SCAN can give a metal moments that are too large, or that the real one lacks, and can choose the wrong order."], "caution": "Some of these results are doubtful; see the notes after them.", "values": {"sites": {"Cr": {"Vzz_1e21_V_per_m2": -0.43, "asymmetry": 0.0, "isotope": "53Cr", "quadrupole_coupling_size_MHz": 1.56, "highest_NQR_line_MHz": 0.78}, "Co": {"Vzz_1e21_V_per_m2": -0.18, "asymmetry": 0.0, "isotope": "59Co", "quadrupole_coupling_size_MHz": 1.8, "highest_NQR_line_MHz": 0.385}, "Ir1": {"Vzz_1e21_V_per_m2": -2.07, "asymmetry": 0.67, "Vzz_axis": "at right angles to c", "isotope": "191Ir", "quadrupole_coupling_size_MHz": 40.8, "highest_NQR_line_MHz": 21.9}, "Ir2": {"Vzz_1e21_V_per_m2": 0.98, "asymmetry": 0.25, "Vzz_axis": "at right angles to c (towards a neighbouring Co)", "isotope": "191Ir", "quadrupole_coupling_size_MHz": 19.4, "highest_NQR_line_MHz": 9.8}}}, "structure": {"cell": {"a": 5.412, "c": 4.307}, "sites": [["Cr", "1a", 0, 0, 0], ["Co", "1d", "1/3", "2/3", 0.5], ["Ir", "3j", 0.4975, 0.5025, 0], ["Ir", "3k", 0.8344, 0.1656, 0.5]], "relaxed_in": "r²SCAN", "starting_structure": "a calculated one from the Open Quantum Materials Database"}, "ground_state": {"method": "r²SCAN", "program": "dft", "energy_above_hull_meV_per_atom": 57, "magnetic_order": "ferrimagnetic"}, "notes_on_the_results": {"notes": ["At Ir1, a coarser mesh of k-points changes the gradient by 9%.", "At Ir2, a coarser mesh of k-points changes the gradient by 11%.", "By Löwdin's projections in the DFT code, Ir1's d orbitals hold 7.89 electrons, and dxy + dx²−y² − (dxz + dyz)/2 − dz² is 0.00, with z along the axis of Vzz; Ir2's d orbitals hold 7.89 electrons, and dxy + dx²−y² − (dxz + dyz)/2 − dz² is −0.08, with z along the axis of Vzz. These counts move charge from anions to cations, so they compare only between sites with like neighbours, and to about 0.03 electron. A positive imbalance makes Vzz more positive, but uneven p orbitals, which aren't counted, often outweigh it.", "The gradient at Ir1 and Ir2 is less sure than the known error says.", "At Cr and Co, a coarser mesh of k-points may change the gradient by up to a quarter, or by 0.04 × 10²¹ V/m² where it is small."]}, "run_times": {"this_property": ["r²SCAN single point with electric field gradients (8 atoms, 4,275 k-points, spin-polarised): 71 s on 16 vCPUs (Intel Xeon).", "r²SCAN single point with electric field gradients on a coarser k-mesh as a check (8 atoms, 2,160 k-points, spin-polarised): 3.2 min on 4 vCPUs (Intel Xeon).", "r²SCAN single point (8 atoms, 972 k-points, spin-polarised): 2.8 min on 4 vCPUs (Intel Xeon).", "Together these used 43 vCPU-minutes."]}}